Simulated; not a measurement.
{"formula": "Y2Pd4In3", "space_group": "Cmce", "property": "relaxed structure and formation energy", "method": {"name": "r²SCAN", "program": "dft", "known_error": "On alloys and other crystals with few anions or none in our tests, it missed measured formation enthalpies by 0.05 eV per atom and volumes by 1.5% on average. Its competing phases and elements may have used any of our builds. Put on one zero, their energies agreed within 0.13 meV per atom in nine of ten, but about one magnetic run in fifty ended in another state."}, "notes": ["A learned potential took the relaxation's first steps, and DFT finished it. No distortion of lower symmetry was looked for, except any that an order of spins or orbitals brings, so the crystal may be unstable against one.", "The hull is built from a list of measured and predicted phases of these elements, in the same method. Most of those were relaxed by a learned potential and then loosely by DFT, which in a few left the potential's cell as it was.", "In our tests the cohesive energies of 22 transition metals missed by 0.4 eV per atom on average, and a compound carries its elements' errors in proportion.", "The states at the Fermi level are averaged over about 0.1 eV.", "A label such as Pd1 counts that element's sites, in the structure's order.", "The formation energy is relative to hcp Y (ferromagnetic in r²SCAN, unlike the real metal; the moments lower that metal by about 40 meV per Y atom), fcc Pd (ferromagnetic in r²SCAN, unlike the real metal; the moments lower that metal by about 10 meV per Pd atom) and tetragonal In.", "Our list of phases has no other structure of this formula, so none was compared."], "structure": {"cell": {"a": 5.889, "b": 16.681, "c": 7.454}, "sites": [["Y", "8f", 0, 0.1025, 0.4147], ["Pd", "8e", 0.25, 0.4284, 0.25], ["Pd", "8f", 0, 0.1654, 0.0242], ["In", "4a", 0, 0, 0], ["In", "8e", 0.25, 0.2631, 0.25]], "relaxed_in": "r²SCAN", "before_relaxation": {"source": "a guess, made by putting other elements into a known structure and scaling its cell", "space_group": "Cmce", "cell": {"a": 6.021, "b": 16.849, "c": 7.318}, "sites": [["Y", "8f", 0, 0.1049, 0.421], ["Pd", "8e", 0.25, 0.4269, 0.25], ["Pd", "8f", 0, 0.1659, 0.0228], ["In", "4a", 0, 0, 0], ["In", "8e", 0.25, 0.2637, 0.25]]}}, "values": {"formation_energy_eV_per_atom": -0.769, "energy_above_hull_meV_per_atom": 59, "cohesive_energy_eV_per_atom": 4.31, "band_gap_eV": 0.0, "states_at_fermi_level_per_eV_per_atom": 0.51, "unenhanced_sommerfeld_coefficient_mJ_per_K2_per_mol_of_atoms": 1.19, "density_g_per_cm3": 8.6, "volume_Å3_per_atom": 20.34, "magnetic_order": "none", "dimensions_of_bonding": 3, "is_polar": false, "nearest_neighbours_Å": {"Pd–In": 2.66, "Y–Pd": 2.95}, "neighbours": {"Y": "7 Pd at 2.95 to 3.48 Å, 7 In at 3.29 to 3.67 Å and 1 Y at 3.65 Å", "Pd1": "3 In (2 at 2.66 and 1 at 2.76 Å), 4 Pd (2 at 2.94 and 2 at 2.97 Å) and 4 Y (2 at 2.95 and 2 at 3.48 Å)", "Pd2": "5 In (3 at 2.77 and 2 at 2.79 Å), 2 Pd at 2.97 Å and 3 Y (1 at 3.09 and 2 at 3.16 Å)", "In1": "6 Pd (4 at 2.66 and 2 at 2.77 Å) and 6 Y (4 at 3.46 and 2 at 3.53 Å) [icosahedron]", "In2": "5 Pd (1 at 2.76, 2 at 2.77 and 2 at 2.79 Å), 2 In at 2.94 Å and 4 Y (2 at 3.29 and 2 at 3.67 Å)"}, "lowest_mixture_of_other_formulas": [{"formula": "YPd3In2", "space_group": "Pnma", "share_of_atoms": 0.667, "formation_energy_eV_per_atom": -0.791, "structure_is_by_analogy": true}, {"formula": "YPdIn", "space_group": "P-62m", "share_of_atoms": 0.333, "formation_energy_eV_per_atom": -0.903, "structure_is_from": "the Materials Project"}], "energy_above_that_mixture_meV_per_atom": 59}, "notes_on_the_results": {"notes": ["No lower state came from starting with parallel or opposed spins."]}, "run_times": {"relaxation_and_ground_state": ["The learned potential PET-MAD, first guess at the structure, which DFT may not use (18 atoms): 11 s on 4 vCPUs (AMD EPYC).", "r²SCAN single point, 2 runs (18 atoms): 17 s (96 k-points, light settings) and 24 s (24 k-points, spin-polarised) on 4 vCPUs (Intel Xeon).", "r²SCAN single point, 9 runs: from 12 s (18 atoms, 96 k-points, spin-polarised, light settings) to 58 s (36 atoms, 48 k-points, spin-polarised, light settings) on 16 vCPUs, summing to 3.6 min.", "r²SCAN relaxation (18 atoms, 120 k-points, 5 steps): 21 s on 16 vCPUs (Intel Xeon).", "r²SCAN single point with band energies (18 atoms, 144 k-points, bands at 116 k-points): 32 s on 16 vCPUs (Intel Xeon).", "Together these used 75 vCPU-minutes."]}}